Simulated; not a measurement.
{"formula": "CaRu2GeN", "space_group": "Cmcm", "property": "orbital make-up of the electronic states", "method": {"name": "r²SCAN, with Löwdin's projections of the states", "program": "our DFT code", "known_error": "In our tests on 61 crystals, our DFT code and VASP agreed within 0.05 eV on a centre and 1 point on a share nine times in ten, but another choice of orbitals often changes a share by 10 to 60% of itself, and typically moves a centre by 0.1 eV, or by 0.3 for an early metal's d and 0.7 for a metal's p."}, "notes": ["Our DFT code projects the states on free atoms' orbitals, made orthogonal by Löwdin's method, and our own script averages over energy, so counts and shares are approximate.", "A shell's centre is the mean energy of the middle 80% of its filled states, over all its element's atoms, and its marks are the means around their 10% and 90% points. Its count includes its share of the bonds, so a formally empty shell has one too.", "What a shell has below the lowest energy that is counted, as in the 2s bands of N, O and F, is left out, so its count can be short.", "Energies are from the Fermi level, and states are counted down to −12 eV, or −17 for Ge 4s. A shell may have gaps between its marks, so its centre is a mean and needn't be a level. Weight in a distant band can pull a mark far out, and the centre too.", "Densities of states are of both spins, and are converged to about 5%, except beside narrow peaks and in dips. Those at the Fermi level are averaged over about 0.1 eV, so beside a steep edge they take in its tail.", "The rest of the states lies in shells that aren't named, such as most elements' outer s, or in no orbital, as between the atoms. Most metals' empty p shells aren't projected on, so their neighbours' counts and shares take in part of that weight.", "The empty d shell of Ca is projected on for the shares, and not for the counts.", "The d shell of Ca is wide enough to take in part of the neighbours' states, so its weight at the Fermi level can be too high."], "values": {"filled_shells": {"Ru 4d": {"electrons_per_atom": 7.2, "centre_eV": -2.8, "lower_mark_eV": -6.1, "upper_mark_eV": -0.6}, "Ge 4s": {"electrons_per_atom": 1.4, "centre_eV": -9.61, "lower_mark_eV": -10.2, "upper_mark_eV": -6.0}, "Ge 4p": {"electrons_per_atom": 3.0, "centre_eV": -3.68, "lower_mark_eV": -5.3, "upper_mark_eV": -1.1}, "N 2p": {"electrons_per_atom": 4.0, "centre_eV": -5.57, "lower_mark_eV": -6.7, "upper_mark_eV": -2.5}}, "states_at_the_fermi_level_per_eV_per_atom": 0.51, "mean_states_per_eV_per_atom_in_ranges_from_the_fermi_level": {"−1.5 to 0 eV": 0.68, "−0.3 to 0 eV": 0.49, "0 to 0.3 eV": 0.52, "0 to 1.5 eV": 0.49}, "shares_at_the_fermi_level_percent": {"Ru 4d": 66, "Ca 3d": 10, "N 2p": 9, "Ge 4p": 7, "Ge 4s": 2, "the rest": 6}, "states_at_the_fermi_level_per_eV_per_atom_of_its_element": {"Ca 3d": 0.25, "Ru 4d": 0.85, "Ge 4s": 0.041, "Ge 4p": 0.19, "N 2p": 0.23}}, "structure": {"cell": {"a": 3.788, "b": 11.19, "c": 7.279}, "sites": [["Ca", "4c", 0, 0.4571, 0.25], ["Ru", "8f", 0, 0.1604, 0.0516], ["Ge", "4c", 0, 0.7323, 0.25], ["N", "4a", 0, 0, 0]], "relaxed_in": "r²SCAN", "starting_structure": "a calculated one, made by putting other elements into a structure from the Materials Project or the Crystallography Open Database and relaxing it with the learned potential PET-OMat"}, "ground_state": {"method": "r²SCAN", "program": "our DFT code", "energy_above_hull_meV_per_atom": 0, "magnetic_order": "none"}, "notes_on_the_results": {"notes": ["Within 1.5 eV of the Fermi level the density of states, per eV and atom and averaged over about 0.1 eV, is highest (1.06) at −0.50 eV. It stays above half of that from −0.78 to −0.23 eV. Within 1.5 eV of the Fermi level it is lowest (0.29) at +0.95 eV."]}, "run_times": {"this_property": ["Our DFT code, r²SCAN single point with density of states, 2 runs (10 atoms, 500 k-points, 2,916-point k-mesh for the density of states): 29 to 34 s each on 16 vCPUs (AMD EPYC).", "Of these, the runs added for the analysis of the shells (methods run: r²SCAN) used 9.1 vCPU-minutes.", "Of these, the runs added for the analysis of the Fermi level (methods run: r²SCAN) used 7.7 vCPU-minutes.", "A calculation may also rest on runs that weren't added for it."]}}